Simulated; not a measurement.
{"formula": "SrNi2F6", "space_group": "P-31m", "property": "lattice thermal conductivity", "of": {"temperature_K": 300}, "method": {"name": "the phonons' Boltzmann equation with three-phonon, four-phonon and isotope scattering but none by spins, and wave-like tunnelling between branches, on forces from r²SCAN+U", "program": "The DFT code, phono3py 4.13 and FourPhonon 1.3, with our own scripts for the force constants", "known_error": "In our test of r²SCAN near 300 K on 44 crystals that are bonded in three dimensions, it lay typically 13% above single crystals' measured values and 50% above polycrystals', and one in ten was off by a factor of 2. None of those was a metal or a magnet, or held hydrogen."}, "notes": ["The crystal is taken as perfectly ordered, and any mixing of its elements on one kind of site, as in a solid solution, would usually lower the conductivity, and greatly if their masses differ widely.", "The conductivity is a mean over directions, for the perfect lattice as it is at 0 K, whether or not that survives to this temperature.", "The force constants were fitted to the forces in 100 randomly displaced supercells, with Born charges found by perturbation theory with PBEsol+U, on the crystal as relaxed in that, with a U of 6.2 eV on Ni.", "The forces are those of the ferromagnetic state that was calculated, at 0 K. Heat that the spins carry is left out, and so is their scattering of phonons. That scattering would lower the lattice's part, above all where the spins are disordered. In our test at 300 K, MnF₂, MnO and MnTe, and NiO and Fe₂O₃ with a U, came out at 0.7 to 1.4 times their measured conductivities, but Cr₂O₃ at 3.4 times.", "The strongest bonds set the cubic forces' share, which says little of a loosely held atom.", "The carriers' medians are weighted by the heat that each mode carries, and that of the free path needn't be the product of the other two. These medians follow whichever modes still carry the heat, so more scattering can raise them.", "Branches are counted from the lowest at each wavevector.", "The phonons' mesh has 1,331 wavevectors, and a listed mode's share of the heat is that of all its equivalent wavevectors together. The modes nearest Γ also stand for the longer waves that the mesh misses, so their shares, and those of the lowest frequencies, depend on the mesh.", "Tunnelling between branches is in the conductivity, and is left out of the shares of the heat and of the medians.", "The heat capacity and the diffusivity too are the vibrations' alone.", "Wavevectors q are in the reciprocal axes of the conventional cell.", "The remaining notes are on the crystal's structure and ground state.", "In our tests on five chlorides and bromides, the gap in r²SCAN with a U was up to 1.5 eV too narrow. We have tested no fluoride, whose gap may be several eV too narrow.", "r²SCAN+U can choose the wrong magnetic order, or give one to a crystal that really has none."], "caution": "The crystal's structure or ground state is in some doubt; see the notes after the results.", "structure": {"cell": {"a": 5.247, "c": 5.24}, "sites": [["Sr", "1a", 0, 0, 0], ["Ni", "2d", "1/3", "2/3", 0.5], ["F", "6k", 0.3637, 0, 0.2884]], "relaxed_in": "r²SCAN+U (U = 2.4 eV on Ni)", "starting_structure": "a calculated one from the Alexandria database"}, "values": {"conductivity_W_per_m_K": 4.4, "conductivity_by_axis_W_per_m_K": {"a": 4.8, "b": 4.8, "c": 3.6}, "isotopically_pure_conductivity_W_per_m_K": 4.4, "conductivity_in_100_nm_grains_W_per_m_K": 3.3, "conductivity_by_axis_within_one_100_nm_grain_W_per_m_K": {"a": 3.5, "b": 3.5, "c": 2.8}, "frequency_below_which_heat_is_carried_in_100_nm_grains_cm-1": {"50%": 67, "90%": 165}, "percent_of_heat_by_the_lowest_three_branches_in_100_nm_grains": 73, "lattice_thermal_diffusivity_mm2_per_s": 1.7, "isochoric_heat_capacity_MJ_per_m3_K": 2.57, "heat_carriers": {"median_free_path_nm": 21, "median_speed_km_per_s": 2.5, "median_lifetime_ps": 7.0, "percent_of_heat_capacity_that_carries_half_the_heat": 1.2}, "frequency_below_which_heat_is_carried_cm-1": {"50%": 57, "90%": 138}, "percent_of_heat_by_frequency_cm-1": {"0 to 25": 14, "25 to 50": 29, "50 to 75": 25, "75 to 100": 13, "100 to 125": 6, "125 to 150": 4, "150 to 175": 2, "175 to 200": 1, "200 to 225": 1, "over 225": 4}, "percent_of_heat_by_branch": {"1": 24, "2": 29, "3": 26, "4": 4, "5": 3, "6": 3, "7 to 27": 11}, "modes_that_carry_the_most_heat": [{"branch": 3, "at": "q = (1/11, 0, 0)", "equivalent_wavevectors": 6, "frequency_cm-1": 35, "speed_km_per_s": 5.2, "lifetime_ps": 37, "percent_of_heat": 6.8}, {"branch": 1, "at": "q = (1/11, 0, 1/11)", "equivalent_wavevectors": 12, "frequency_cm-1": 20, "speed_km_per_s": 2.5, "lifetime_ps": 67, "percent_of_heat": 4.8}, {"branch": 2, "at": "q = (1/11, 0, 1/11)", "equivalent_wavevectors": 12, "frequency_cm-1": 24, "speed_km_per_s": 3.4, "lifetime_ps": 28, "percent_of_heat": 3.6}, {"branch": 3, "at": "q = (1/11, 0, 1/11)", "equivalent_wavevectors": 12, "frequency_cm-1": 47, "speed_km_per_s": 5.1, "lifetime_ps": 11, "percent_of_heat": 3.3}, {"branch": 2, "at": "q = (1/11, 0, 0)", "equivalent_wavevectors": 6, "frequency_cm-1": 22, "speed_km_per_s": 3.3, "lifetime_ps": 37, "percent_of_heat": 2.7}, {"branch": 2, "at": "q = (2/11, 0, 1/11)", "equivalent_wavevectors": 12, "frequency_cm-1": 41, "speed_km_per_s": 3.5, "lifetime_ps": 17, "percent_of_heat": 1.8}, {"branch": 3, "at": "q = (1/11, 1/11, 0)", "equivalent_wavevectors": 6, "frequency_cm-1": 61, "speed_km_per_s": 5.3, "lifetime_ps": 12, "percent_of_heat": 1.7}, {"branch": 2, "at": "q = (1/11, 0, 2/11)", "equivalent_wavevectors": 12, "frequency_cm-1": 40, "speed_km_per_s": 3.6, "lifetime_ps": 12, "percent_of_heat": 1.3}], "heat_capacity_weighted_anharmonic_linewidth_percent_of_frequency": 2.6, "cubic_forces_at_classical_thermal_displacements_percent_of_harmonic": 22, "four_phonon_percent_of_heat_carrying_phonons_scattering": 9, "tunnelling_percent_of_conductivity": 7}, "ground_state": {"method": "r²SCAN+U", "program": "dft", "energy_above_hull_meV_per_atom": 14, "magnetic_order": "ferromagnetic", "kind_of_order_is_decided_in_this_method": false}, "notes_on_the_results": {"notes": ["The conductivity would be 10% higher without four-phonon scattering, and unchanged in the relaxation-time approximation.", "Our own correction for the longest sound waves, which phono3py's mesh samples poorly, gives 10% of the conductivity.", "The grains' walls are taken to scatter every phonon. The conductivity in grains includes 0.29 W/(m K) of tunnelling, which was calculated again with the walls' scattering added to the modes' widths. The values by axis within one grain include tunnelling.", "Tunnelling isn't calculated again for the mean values without four-phonon scattering and with one isotope of each element, but is held at 0.29 W/(m K).", "By the fitted force constants, the lowest optical mode at Γ is 103 cm⁻¹, with 64% of its kinetic energy on F and 35% on Sr; and the lowest mode of the waves that double the cell, at L, is 36 cm⁻¹, moving the atoms mostly perpendicular to c, with 40% of its kinetic energy on F, 35% on Sr and 25% on Ni. Under 40 cm⁻¹ the fit can be off by tens of cm⁻¹, and can hide a weak instability. A mode can be low because its atoms are heavy, so these shares needn't show which atom is held most loosely.", "A separate calculation of its harmonic spectrum, by frozen waves, found no imaginary mode at its own wavevectors.", "The remaining notes are on the crystal's structure and ground state.", "The magnetic order is undecided, since the lowest states are too close to rank with confidence.", "The gap depends on the order: in r²SCAN+U and on the same k-points, another state, with opposed spins and no net moment, has a gap that is 0.07 eV wider."]}, "run_times": {"this_property": ["Drawing of randomly displaced supercells: 2 s on 4 vCPUs (AMD EPYC).", "r²SCAN+U single point, 82 runs (spin-polarised): from 8 s (45 atoms, 6 k-points) to 30 s (45 atoms, 16 k-points) on 16 vCPUs (AMD EPYC), summing to 19 min.", "r²SCAN+U single point, 22 runs (spin-polarised): from 19 s to 39 s (both of those: 27 atoms, 12 k-points) on 4 vCPUs, summing to 9.4 min.", "PBEsol+U single point, 2 runs (9 atoms, spin-polarised): 8 s (81 k-points) and 9 s (7×7×7 k-mesh) on 4 vCPUs.", "PBEsol+U relaxation (9 atoms, 81 k-points, spin-polarised, 5 steps): 12 s on 4 vCPUs (Intel Xeon).", "PBEsol+U single point with band energies, 3 runs (9 atoms, 7×7×7 k-mesh, spin-polarised): from 12 s (bands at 68 k-points) to 17 s (bands at 33 k-points) on 4 vCPUs, summing to 45 s.", "PBEsol+U DFPT permittivity and Born charges with their ground state (9 atoms, 81 k-points, further k-points of its own for the field's response, spin-polarised): 42 s on 4 vCPUs (Intel Xeon).", "phono3py and FourPhonon, phonon Boltzmann transport with three-phonon scattering and randomly sampled four-phonon processes, after a fit of force constants to given forces (9 atoms, 1,331 three-phonon q-points): 3.9 min on 16 vCPUs (AMD EPYC).", "Together these used 6.9 vCPU-hours."]}}